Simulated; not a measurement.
{"formula": "MgZrCuAu", "space_group": "F-43m", "property": "plasma frequency and Fermi velocity", "method": {"name": "r²SCAN", "program": "The DFT code and BoltzTraP2 26.3.1", "known_error": "In our tests on 28 metals, its plasma frequencies missed the measured ones by 13% in the median and were mostly too high, most of all in the magnets Fe and FeSn, at 1.7 and 2.6 times the measured."}, "notes": ["BoltzTraP2 interpolated the bands from 104 irreducible k-points. The sums over the Fermi surface are at 300 K, without spin–orbit coupling. The plasma frequency is Drude's, unscreened. All electrons are taken to have one mean free path λ, which isn't calculated. Correlations that make electrons heavier are left out."], "values": {"plasma_frequency_eV": 4.23, "rms_fermi_velocity_1e5_m_per_s": 5.36, "resistivity_times_mean_free_path_1e-16_ohm_m2": 15.7}, "structure": {"cell": {"a": 6.534}, "sites": [["Mg", "4a", 0, 0, 0], ["Zr", "4b", 0.5, 0.5, 0.5], ["Cu", "4c", 0.25, 0.25, 0.25], ["Au", "4d", 0.75, 0.75, 0.75]], "relaxed_in": "r²SCAN", "starting_structure": "a calculated one from the Open Quantum Materials Database"}, "ground_state": {"method": "r²SCAN", "program": "dft", "energy_above_hull_meV_per_atom": 4, "magnetic_order": "none"}, "notes_on_the_results": {"notes": ["On their own k-mesh, these sums have 0.42 states per eV and atom at the Fermi level."]}, "run_times": {"this_property": ["r²SCAN single point with band energies, 3 runs (4 atoms, 9×9×9 k-mesh): from 8 s (bands at 45 k-points) to 20 s (bands at 320 k-points) on 4 vCPUs (AMD EPYC), summing to 36 s.", "BoltzTraP2, band interpolation and Boltzmann transport, 2 runs (4 atoms, 3 bands): 9 s (104 irreducible k-points) and 10 s (45 irreducible k-points) on 4 vCPUs (AMD EPYC).", "Together these used 3.7 vCPU-minutes."]}}